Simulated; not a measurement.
{"formula": "SrCaSn6", "space_group": "P-6m2", "property": "Bader charges", "method": {"name": "r²SCAN, with Bader's analysis of the density", "program": "our DFT code", "known_error": "In our tests on over 100 crystals, our DFT code's and VASP's mean charges of an element differed by 0.01 e in the median, and by about 0.3 e at most, in perchlorates, where our DFT code's match a calculation with all the electrons."}, "notes": ["A Bader charge is not an oxidation state: in a salt it's usually smaller, and in an alloy it also counts how the atoms share the space.", "Our own script averages the atoms' charges, and gives any maximum of the density on a bond between two like atoms of a non-metal or metalloid to those atoms.", "Electrons between the atoms, as in an electride, count as an atom's unless the density has a maximum there.", "The values leave out spin–orbit coupling.", "The remaining notes are on the crystal's structure and ground state.", "r²SCAN puts grey tin, the reference for Sn, about 0.1 eV per atom too far below white tin, the metal (against the real difference in Mehl et al., arXiv:2010.07168). So a metal's formation energy can be about 0.1 eV too high for each Sn atom, as our fit to measured intermetallics also finds, with a wide scatter. That changes its energy above the hull only where elemental Sn is a competing phase."], "values": {"mean_charges_e": {"Sr": 1.33, "Ca": 1.38, "Sn": -0.45}, "mean_basin_volumes_Å3": {"Sr": 19.8, "Ca": 15.8, "Sn": 32.1}}, "structure": {"cell": {"a": 6.892, "c": 5.549}, "sites": [["Sr", "1a", 0, 0, 0], ["Ca", "1d", "1/3", "2/3", 0.5], ["Sn", "3j", 0.5143, 0.4857, 0], ["Sn", "3k", 0.8159, 0.1841, 0.5]], "relaxed_in": "r²SCAN", "starting_structure": "a calculated one from the Alexandria database"}, "ground_state": {"method": "r²SCAN", "program": "our DFT code", "energy_above_hull_meV_per_atom": 91, "magnetic_order": "none"}, "notes_on_the_results": {"notes": ["The remaining notes are on the crystal's structure and ground state.", "Another structure of this formula, one built by analogy with a form of SrCaPb₆, in space group P4/mmm, lies 21 meV per atom below the crystal."]}, "run_times": {"this_property": ["Our DFT code, r²SCAN single point with Bader charges (8 atoms, 441 k-points): 34 s on 4 vCPUs (Intel Xeon)."]}}